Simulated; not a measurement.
{"subject": "cubic BN with Ge on 6.25% of the N sites (5.3×10²¹ cm⁻³)", "series": ["Dopants on 6.25% of the N sites of cubic BN (5.3×10²¹ cm⁻³)", "Ge on N in cubic BN"], "host": {"name": "cubic BN", "space_group": "F-43m", "conventional_vectors_ang": {"a": [3.61, 0.0, 0.0], "b": [0.0, 3.61, 0.0], "c": [0.0, 0.0, 3.61]}, "about": "Its lattice was relaxed beforehand in our DFT code, with r²SCAN.", "conduction_edge_at": "X", "valence_edge_at": "Γ"}, "cell": {"about": "One neutral dopant in a periodic cell with the undoped lattice, so the dopants form an ordered array, all of them substitutional, with no pairs, clusters or compensating defects. It doesn't show whether so much can be dissolved, or how much of it would be active in a real sample. In particular, one neutral dopant can't form a negative DX centre by taking another's electron.", "formula": "B16N15Ge", "nearest_dopants_apart_ang": 6.3, "vectors_ang": [[-3.61, 3.61, 3.61], [3.61, -3.61, 3.61], [3.61, 3.61, -3.61]]}, "structure": {"method": "r²SCAN in VASP 6.6.1 (our patched build), on a k-mesh of 4×4×4, shifted off Γ, with our own optimiser. PBEsol first relaxed 6 starts with no symmetry in a cell of 64 atoms: the dopant on its site, with its neighbours moved out or in, with a bond broken in either of two ways, and shaken. r²SCAN then relaxed the lowest few there, each with the symmetry that it nearly had, and the best once more with no symmetry and a bond stretched. The lowest, and up to three others that might be lower at this concentration, were then relaxed in this cell. A form with less symmetry is taken only if it's lower by about 0.03 eV. In r²SCAN, a dopant whose valence differs from the replaced atom's began with a moment, and unless one is given lost it, or was lower without it. A hybrid's own relaxation, which wasn't run, might trap a carrier that this leaves free.", "site": "N site, beside 4 B", "point_group": "-43m", "keeps_the_site's_symmetry": true, "dopant's_move_ang": 0.0, "bonds_ang": ["B 1.829", "B 1.829", "B 1.829", "B 1.829"], "moment_bohr_magnetons": 1.0, "the_replaced_atom's_bonds_ang": ["B 1.563", "B 1.563", "B 1.563", "B 1.563"], "atoms_near_the_dopant_ang": ["Ge 0.000 0.000 0.000", "B -1.056 1.056 1.056", "B -1.056 -1.056 -1.056", "B 1.056 1.056 -1.056", "B 1.056 -1.056 1.056", "N -1.848 0.009 1.848", "N -1.848 1.848 0.009", "N -0.009 1.848 1.848", "N 0.009 -1.848 1.848", "N 0.009 1.848 -1.848", "N 1.848 1.848 -0.009", "N 1.848 -0.009 1.848", "N -0.009 -1.848 -1.848", "N 1.848 0.009 -1.848", "N 1.848 -1.848 0.009", "N -1.848 -0.009 -1.848", "N -1.848 -1.848 -0.009", "B 0.884 -2.718 -0.884", "B 0.884 2.718 0.883", "B 0.884 0.883 2.718", "B 0.884 -0.884 -2.718", "B -0.884 -2.718 0.884", "B -0.884 0.884 -2.718", "B -0.883 -0.884 2.718", "B 2.718 0.883 0.883", "B -0.883 2.718 -0.884", "B 2.718 -0.884 -0.884", "B -2.718 0.884 -0.884", "B -2.718 -0.884 0.884"], "other_forms": [{"energy_over_it_eV": 0.0, "site": "N site, beside 4 B", "point_group": "3m", "keeps_the_site's_symmetry": false, "dopant's_move_ang": 0.04, "bonds_ang": ["B 1.810", "B 1.810", "B 1.810", "B 1.909"], "moment_bohr_magnetons": 1.0}], "notes": ["Another site or form lies close, and the other methods might prefer it."]}, "lattice_strain": {"method": "r²SCAN in VASP 6.6.1 (our patched build): the doped cell's stress, less the undoped cell's and corrected for the plane waves' cutoff and the forces left on its atoms, over the host's stiffness. This is the strain that would free the cell, to first order, averaged over the dopant's orientations. It includes the free carriers' own effect. The bands below are at the undoped lattice, and the gap's further change is the undoped host's under this strain, in r²SCAN.", "known_error": "Against measured lattices, for 17 dopants in Si, Ge, diamond, GaAs, GaSb and two oxides, the median error in the strain over the dopants' density was 0.25 Å³, or 9%, with every sign right, which passed our check. In those oxides, Nb's in SrTiO₃ was 1% too large, and Sn's in In₂O₃ 37% too small. It has no layered host.", "mean_linear_strain_percent": 2.423, "linear_strain_over_the_dopants'_density_ang3": 4.56, "gap's_further_change_eV": -0.095}, "bands": {"method": "Each method is a self-consistent run in VASP 6.6.1 (our patched build) on the structure above, with a Gaussian smearing of 0.08 eV and no spin–orbit coupling. Our own script unfolds its orbitals by projecting them on the host's Bloch states. A doped cell's band edge is where most of the weight of the host's edge state has gone, so the dopant's own states may lie in the gap beyond it. Where the dopant splits degenerate states, an edge or valley is the mean of those that fold onto one k-point of the cell. Changes are from the same cell with no dopant, and an edge's own shift is against the mean potential at the cores of the host's atoms beyond the dopant's neighbours. A share on an atom is that of the weight within all the atoms' spheres. Carriers count as free where over half of their orbital (or 35%, if that gives a whole number of them) lies on the host's few states nearest the edge, or nearly all on its nearest dozen, and the edge itself holds some. Two filled orbitals that share one such state evenly count as one. The plane waves reach 430 eV, with the PAW files B_GW, Ge_d_GW and N_GW. Levels are from the doped cell's valence edge, and their ranges are over the k-points that were run. The dopant's own are the states with over a quarter of their weight on it, within the energies that were looked at. For these levels, an edge that isn't well defined is taken as the undoped cell's, aligned by the potential at the cores, or, in a cell with no free carriers or partly filled band, as its lowest empty level, if that is higher.", "known_error": "Which of a dopant's carriers are bound, and its own levels, weren't checked against measurements, and one dopant in a cell can't be a mixture of charge states. Mo on 6.25% of In₂O₃'s In sites has no free electrons here in HSE06, though measured Mo-doped films have 2 to 5×10²⁰ cm⁻³. In our tests on F in ZnO and Al in Si, a cutoff of 620 eV with finer grids moved the meta-GGAs' change of gap, Fermi level and mass by at most 1%. For Al in 54 atoms of Si, a finer k-mesh moved HSE06's by 3%, 1% and under 1%. The array's shape matters. For 147 dopants in two shapes of cell, scaled to one concentration, r²SCAN's change of gap differed by a median of 0.012 eV (28% of it), and for one in ten by over 0.04 eV, or more than its own size.", "HSE06, a screened hybrid": {"k_mesh": "3×3×3, through Γ", "spin": "It was started with a moment, and the array's moments are all parallel. An edge's level is the two spins' mean.", "outcome": "The dopant mixes so strongly with the host's valence band that its holes are neither clearly free nor clearly bound, so they are given no number, Fermi level or mass.", "moment_bohr_magnetons": {"in_the_dopant's_sphere": 0.3, "in_its_neighbours'": 0.26}, "undoped_gap_eV": 5.787, "conduction_edge": {"shift_eV": 0.08, "weight_kept_percent": 93, "on_the_dopant_percent": 8.1, "split_in_the_minority_spin_between": [{"shift_eV": -0.09, "weight_percent": 29}, {"shift_eV": 0.193, "weight_percent": 64}], "minority_spin_over_majority_eV": 0.05}, "valence_edge": {"note": "It isn't well defined, since the dopant spreads its weight over levels that lie well apart.", "split_in_the_majority_spin_between": [{"shift_eV": -0.794, "weight_percent": 60}, {"shift_eV": 2.111, "weight_percent": 34}]}, "impurity_bands_in_the_gap": [{"spin": "majority", "range_at_its_few_k_points_eV": [1.09, 2.11], "on_the_dopant_percent": 35, "on_its_neighbours_percent": 30, "can_hold_electrons": 2}, {"spin": "majority", "range_at_its_few_k_points_eV": [1.42, 2.11], "on_the_dopant_percent": 32, "on_its_neighbours_percent": 26, "can_hold_electrons": 1}, {"spin": "minority", "range_at_its_few_k_points_eV": [1.78, 2.85], "on_the_dopant_percent": 36, "on_its_neighbours_percent": 30, "can_hold_electrons": 2}, {"spin": "minority", "range_at_its_few_k_points_eV": [2.1, 2.85], "on_the_dopant_percent": 34, "on_its_neighbours_percent": 27, "can_hold_electrons": 1}], "dopant's_own_levels": [{"shell": "p", "spin": "majority", "range_at_its_few_k_points_eV": [1.21, 1.62], "on_the_dopant_percent": 35}, {"shell": "p", "spin": "minority", "range_at_its_few_k_points_eV": [1.89, 2.35], "on_the_dopant_percent": 36}], "energies_looked_at_eV": [-0.7, 9.4], "notes": ["Its k-mesh is too coarse to give a wide band's mean level or filling, and may part one such band into several entries."]}, "r²SCAN, a meta-GGA": {"k_mesh": "6×6×6, shifted off Γ", "spin": "It was started with a moment, and the array's moments are all parallel. An edge's level is the two spins' mean.", "outcome": "The dopant mixes so strongly with the host's valence band that its holes are neither clearly free nor clearly bound, so they are given no number, Fermi level or mass.", "moment_bohr_magnetons": {"cell": 0.95, "in_the_dopant's_sphere": 0.28, "in_its_neighbours'": 0.24}, "undoped_gap_eV": 4.99, "conduction_edge": {"shift_eV": 0.098, "weight_kept_percent": 93, "on_the_dopant_percent": 7.8, "split_in_the_minority_spin_between": [{"shift_eV": -0.08, "weight_percent": 29}, {"shift_eV": 0.222, "weight_percent": 64}], "minority_spin_over_majority_eV": 0.06}, "valence_edge": {"note": "It isn't well defined, since the dopant spreads its weight over levels that lie well apart.", "split_in_the_majority_spin_between": [{"shift_eV": -0.769, "weight_percent": 59}, {"shift_eV": 2.047, "weight_percent": 34}]}, "impurity_bands_in_the_gap": [{"spin": "majority", "mean_eV": 1.47, "range_eV": [1.04, 2.05], "filled_percent": 99, "on_the_dopant_percent": 34, "on_its_neighbours_percent": 28, "can_hold_electrons": 3}, {"spin": "minority", "mean_eV": 1.87, "range_eV": [1.46, 2.43], "filled_percent": 67, "on_the_dopant_percent": 35, "on_its_neighbours_percent": 29, "can_hold_electrons": 3}], "dopant's_own_levels": [{"shell": "p", "lies": "in the gap", "spin": "majority", "mean_eV": 1.45, "range_eV": [1.04, 1.94], "filled_percent": 99, "on_the_dopant_percent": 34}, {"shell": "p", "lies": "in the gap", "spin": "minority", "mean_eV": 1.85, "range_eV": [1.46, 2.33], "filled_percent": 70, "on_the_dopant_percent": 35}], "energies_looked_at_eV": [-1.3, 8.6]}, "TASK, a meta-GGA made for band gaps": {"k_mesh": "6×6×6, shifted off Γ", "spin": "It was started with a moment, and the array's moments are all parallel. An edge's level is the two spins' mean.", "outcome": "The dopant mixes so strongly with the host's valence band that its holes are neither clearly free nor clearly bound, so they are given no number, Fermi level or mass.", "moment_bohr_magnetons": {"cell": 0.96, "in_the_dopant's_sphere": 0.3, "in_its_neighbours'": 0.24}, "undoped_gap_eV": 5.445, "conduction_edge": {"shift_eV": 0.085, "weight_kept_percent": 93, "on_the_dopant_percent": 7.9, "split_in_the_minority_spin_between": [{"shift_eV": -0.148, "weight_percent": 29}, {"shift_eV": 0.24, "weight_percent": 64}], "minority_spin_over_majority_eV": 0.069}, "valence_edge": {"note": "It isn't well defined, since the dopant spreads its weight over levels that lie well apart.", "split_in_the_majority_spin_between": [{"shift_eV": -0.786, "weight_percent": 59}, {"shift_eV": 2.214, "weight_percent": 34}]}, "impurity_bands_in_the_gap": [{"spin": "majority", "mean_eV": 1.35, "range_eV": [1.15, 2.21], "filled_percent": 100, "on_the_dopant_percent": 37, "on_its_neighbours_percent": 29, "can_hold_electrons": 1}, {"spin": "majority", "mean_eV": 1.73, "range_eV": [1.25, 2.22], "filled_percent": 99, "on_the_dopant_percent": 34, "on_its_neighbours_percent": 26, "can_hold_electrons": 2}, {"spin": "minority", "mean_eV": 1.79, "range_eV": [1.59, 2.62], "filled_percent": 96, "on_the_dopant_percent": 37, "on_its_neighbours_percent": 29, "can_hold_electrons": 1}, {"spin": "minority", "mean_eV": 2.15, "range_eV": [1.69, 2.62], "filled_percent": 53, "on_the_dopant_percent": 35, "on_its_neighbours_percent": 27, "can_hold_electrons": 2}], "dopant's_own_levels": [{"shell": "p", "lies": "in the gap", "spin": "majority", "mean_eV": 1.59, "range_eV": [1.15, 2.11], "filled_percent": 99, "on_the_dopant_percent": 35}, {"shell": "p", "lies": "in the gap", "spin": "minority", "mean_eV": 2.01, "range_eV": [1.59, 2.52], "filled_percent": 69, "on_the_dopant_percent": 36}], "energies_looked_at_eV": [-1.4, 9.0]}, "LAK, a meta-GGA made for gaps and bonding": {"k_mesh": "6×6×6, shifted off Γ", "spin": "It was started with a moment, and the array's moments are all parallel. An edge's level is the two spins' mean.", "outcome": "The dopant mixes so strongly with the host's valence band that its holes are neither clearly free nor clearly bound, so they are given no number, Fermi level or mass.", "moment_bohr_magnetons": {"in_the_dopant's_sphere": 0.33, "in_its_neighbours'": 0.24}, "undoped_gap_eV": 5.528, "conduction_edge": {"shift_eV": 0.057, "weight_kept_percent": 93, "on_the_dopant_percent": 7.7, "split_in_the_minority_spin_between": [{"shift_eV": -0.139, "weight_percent": 29}, {"shift_eV": 0.193, "weight_percent": 64}], "minority_spin_over_majority_eV": 0.067}, "valence_edge": {"note": "It isn't well defined, since the dopant spreads its weight over levels that lie well apart.", "split_in_the_majority_spin_between": [{"shift_eV": -0.784, "weight_percent": 59}, {"shift_eV": 2.083, "weight_percent": 34}]}, "impurity_bands_in_the_gap": [{"spin": "majority", "mean_eV": 1.51, "range_eV": [1.09, 2.08], "filled_percent": 100, "on_the_dopant_percent": 35, "on_its_neighbours_percent": 28, "can_hold_electrons": 3}, {"spin": "minority", "mean_eV": 1.98, "range_eV": [1.58, 2.53], "filled_percent": 67, "on_the_dopant_percent": 35, "on_its_neighbours_percent": 30, "can_hold_electrons": 3}], "dopant's_own_levels": [{"shell": "p", "lies": "in the gap", "spin": "majority", "mean_eV": 1.49, "range_eV": [1.09, 1.98], "filled_percent": 100, "on_the_dopant_percent": 35}, {"shell": "p", "lies": "in the gap", "spin": "minority", "mean_eV": 1.96, "range_eV": [1.58, 2.43], "filled_percent": 69, "on_the_dopant_percent": 35}], "energies_looked_at_eV": [-1.4, 9.1]}}, "run_times": ["PBEsol relaxation of a doped cell in VASP, 6 runs (64 atoms): 102 to 173 s each on 8 vCPUs (AMD EPYC).", "r²SCAN relaxation of a doped cell in VASP, 3 runs (32 to 64 atoms): 329 to 510 s each on 8 vCPUs (AMD EPYC).", "r²SCAN relaxation of a doped cell in VASP (64 atoms): 2,097 s on 32 vCPUs (Intel Xeon).", "r²SCAN relaxation of a doped cell in VASP (64 atoms): 138 s on 16 vCPUs (Intel Xeon).", "r²SCAN stress of the doped cell in VASP (32 atoms): 400 s on 8 vCPUs (AMD EPYC).", "r²SCAN stress of the undoped cell in VASP (32 atoms): 219 s on 8 vCPUs (AMD EPYC).", "r²SCAN bands of the doped cell in VASP (32 atoms): 294 s on 8 vCPUs (Intel Xeon).", "r²SCAN bands of the undoped cell in VASP (32 atoms): 164 s on 8 vCPUs (Intel Xeon).", "TASK bands of the doped cell in VASP (32 atoms): 492 s on 8 vCPUs (Intel Xeon).", "TASK bands of the undoped cell in VASP (32 atoms): 114 s on 8 vCPUs (Intel Xeon).", "LAK bands of the doped cell in VASP (32 atoms): 652 s on 8 vCPUs (Intel Xeon).", "LAK bands of the undoped cell in VASP (32 atoms): 155 s on 8 vCPUs (AMD EPYC).", "HSE06 bands of the doped cell in VASP (32 atoms): 1,366 s on 32 vCPUs (AMD EPYC).", "HSE06 bands of the undoped cell in VASP (32 atoms): 297 s on 32 vCPUs (AMD EPYC)."]}